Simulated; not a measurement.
{"fragment": "Ni(CH3N(CH3)CH2CHN(CH3)CH3)Cl2", "formula": "NiC6H15N2Cl2", "face": "NiAl(100)", "about": "Part of a network of reactions for the thermal atomic layer deposition of NiAl on itself. The slab was cut from the crystal at rev-vdW-DF2's lattice (a = 2.881 Å), and is 8.6 Å thick, with its lowest 57% of atoms held and Al outermost. In rev-vdW-DF2 its surface energy is 26% above that of the lowest face that was tried, (110), at chemical potentials midway between those of the film's equilibria with its two neighbouring solids. In rev-vdW-DF2's tests of this slab with Cl, CO and an adatom, a finer k-mesh than the energies' moved an energy of adsorption by up to 0.02 eV (1.4%), a wider cell (where the site was the same) by 0.007 eV (0.4%), and more held layers by 0.03 eV (1.9%), where the percentages are of those energies' mean size.", "method": "Plane-wave PAW DFT. rev-vdW-DF2 made the structures and vibrations, from starts that learned potentials proposed, and r²SCAN+rVV10, optB88-vdW and RPBE are single points on those structures. optB88-vdW is close kin to rev-vdW-DF2, so their agreement shows little, and RPBE has no dispersion, so it binds large fragments too weakly. A star marks what is adsorbed. Each fragment is alone in its cell on a clean face, where a film that grows is crowded and rough. Energies are electronic, with no zero-point energy unless they say so. The slab is Al72Ni54, with its lowest 72 atoms held, in a cell of 1.49 nm² by 27.5 Å, with a dipole correction. Its k-mesh is 2×2 shifted for structures and 3×3 shifted for energies, which are extrapolated from a Gaussian smearing of 0.2 eV. Each energy had a search for lower electronic states. rev-vdW-DF2's also tested for a magnet, and the other methods have spin only where it found one. Free molecules and solids were relaxed in rev-vdW-DF2 too, in cells and meshes of their own, and each method has one cutoff for them and the slab. Atoms count as bonded within 1.22 times the sum of their covalent radii plus 0.1 Å, and hollows of different stacking aren't told apart. Wavenumbers are with the slab held still, so by the reduced mass the stretch of a bond to one of its atoms is too low, by up to about half where that atom is much the lighter.", "search": "The learned potential PET-MAD relaxed 112 starts, which were made by docking it at random sites. It then tried 96 changes to the lowest. Another learned potential relaxed 144 more starts. DFT relaxed 5 of the proposed structures. Its state came from none of those searches' starts, but from a second search or a saddle's descent.", "known_errors": ["Against 9 binding energies of H, O and small molecules on Ru, Rh and Ir, derived from measurements, the mean absolute error was 0.33 eV (29% of the mean size) in rev-vdW-DF2, 0.49 (43%) in r²SCAN+rVV10, 0.33 (29%) in optB88-vdW and 0.29 (25%) in RPBE. In rev-vdW-DF2, all of them were too strong. RPBE's error is mostly that of NH₃ and two alkanes, which it binds too weakly or not at all. In rev-vdW-DF2, 7 differences between them of over 0.2 eV (0.61 on average) were 25% off, and 100% had the right sign. So rev-vdW-DF2 missed our pass mark (0.2 eV and 25%, with differences under 50% off and 85% right in sign). Trends between faces are barely tested. No measured case had a halogen, a precursor or a large ligand, or was on Mo or a compound.", "In all 26 whole reactions that were checked against tabulated enthalpies (of metal halides, carbonyls and RuO₄), all four methods put the way from the gaseous precursor to the film too far uphill, by a mean 1.6 to 1.9 eV a molecule (47% to 57% of the mean size). Their spread doesn't show this error, and how it's shared among the steps is unknown.", "A random 75 early fragments were searched again, about three times as hard and from another seed. In rev-vdW-DF2 that found a state over 0.1 eV lower (3% of a mean formation energy) in 6 of them, by at most 0.8 eV. The larger ones among them had had about 50 to 65 starts on PET-MAD, where later ones have 112."], "first_starts_that_became_something_else_on_PET-MAD": {"Ni(CH3N(CH3)CH2CHN(CH3)CH3)Cl* + Cl*": 45, "Ni(CH3N(CH3)CH2CHN(CH3)CH3)* + 2 Cl*": 14, "NiCl2* + CH3N(CH3)CH2CHN(CH3)CH3*": 12}, "formation_energy_eV": {"reaction": "Ni(solid) + 6 CH4(g) + 2 NH3(g) + 2 HCl(g) → Ni(CH3N(CH3)CH2CHN(CH3)CH3)Cl2* + 8.5 H2(g)", "rev-vdW-DF2": 0.06, "r²SCAN+rVV10": 0.44, "optB88-vdW": -0.28, "RPBE": 3.8, "range": "4.08 eV, 356% of their mean size (0.72 eV without RPBE)", "signs": "differ"}, "in_rev-vdW-DF2": {"bonded": "Ni to 4 Al and 1 Ni; N to 1 Al; C to 1 Al; Cl to 1 Al (×2)", "bonds_to_the_slab_Å": {"Ni1–Al(s)": [2.36, 2.44, 2.45, 2.61], "Ni1–Ni(s)": [2.71], "N6–Al(s)": [2.08], "C11–Al(s)": [2.12], "Cl25–Al(s)": [2.28], "Cl26–Al(s)": [2.26]}, "own_bonds_Å": {"C2–N6": 1.49, "N6–C7": 1.49, "N6–C11": 1.54, "C11–C13": 1.53, "Ni1–N16": 2.11, "C13–N16": 1.49, "N16–C17": 1.48, "N16–C21": 1.48, "Ni1–Cl25": 2.54, "Ni1–Cl26": 2.63}, "bader_charge_e": -3.12, "bader_charges_e": {"Ni1": -0.77, "C2": 0.26, "N6": -1.12, "C7": 0.28, "C11": -0.3, "C13": 0.29, "N16": -0.92, "C17": 0.29, "C21": 0.3, "Cl25": -0.79, "Cl26": -0.8}, "work_function_eV": {"clean": 4.24, "with_it": 3.44}, "d_band_centre_of_the_bonded_atoms_when_clean_eV": -1.97, "largest_move_of_a_slab_atom_Å": 0.27, "poses_and_their_eV_above_it_on_the_structures_mesh": [["Ni to 4 Al and 1 Ni; N to 1 Al; C to 1 Al; Cl to 1 Al (×2)", 0.0], ["Ni to 4 Al and 1 Ni; N to 1 Al; C to 1 Al; Cl to 1 Al (×2)", 0.19], ["Ni to 4 Al and 1 Ni; N to 1 Al; C to 1 Al; Cl to 1 Al (×2)", 0.22]], "structure_Å": "Ni1 0.00 0.00 1.44; C2 3.32 -2.99 2.76; H3 3.95 -3.87 2.54; H4 2.31 -3.16 2.36; H5 3.26 -2.87 3.85; N6 3.94 -1.80 2.13; C7 5.21 -1.54 2.87; H8 5.86 -2.43 2.81; H9 4.99 -1.32 3.93; H10 5.74 -0.69 2.42; C11 3.05 -0.55 2.14; H12 3.77 0.28 2.18; C13 2.15 -0.48 3.38; H14 1.68 -1.45 3.57; H15 2.71 -0.19 4.29; N16 1.02 0.49 3.22; C17 1.55 1.87 3.24; H18 0.72 2.58 3.14; H19 2.24 2.03 2.41; H20 2.08 2.07 4.19; C21 0.13 0.34 4.39; H22 0.69 0.50 5.33; H23 -0.31 -0.67 4.40; H24 -0.68 1.07 4.33; Cl25 -2.39 0.25 2.26; Cl26 -0.26 -2.48 2.29; Ni(s) 0.10 -0.19 -1.26; Al(s) 0.08 1.89 0.02; Al(s) 2.13 -0.19 0.27; Al(s) -2.01 -0.13 0.04; Al(s) 0.07 -2.22 0.07; Al(s) 4.17 -2.17 0.09"}, "doubts": ["Some of these results are doubtful; see the notes after them."], "notes_on_the_results": {"doubts": ["In DFT 1 of its 5 starts didn't stay whole, and the lowest of those became NiCl2* + CH3N(CH3)CH2CHN(CH3)CH3*, so this minimum may be a high and short-lived one, whose energy is no guide to how strongly the face binds it."]}, "run_times": ["a search for a fragment's poses with the learned potential PET-MAD (152 atoms): 2,743 s on 16 vCPUs (Intel Xeon).", "relaxations with a learned potential, and not DFT (152 atoms): 29 s on one shared H100.", "rev-vdW-DF2 relaxation of a slab, 6 runs (126 to 152 atoms): 69 to 1,145 s each on 16 vCPUs (AMD EPYC, Intel Xeon).", "rev-vdW-DF2 single point on a slab, with a search for lower electronic states, 3 runs (126 to 152 atoms): 41 to 1,395 s each on 16 vCPUs (AMD EPYC, Intel Xeon).", "r²SCAN+rVV10 single point on a slab, with a search for lower electronic states, 2 runs (126 to 152 atoms): 311 to 443 s each on 16 vCPUs (Intel Xeon).", "optB88-vdW single point on a slab, with a search for lower electronic states, 2 runs (126 to 152 atoms): 256 to 259 s each on 16 vCPUs (Intel Xeon).", "RPBE single point on a slab, with a search for lower electronic states, 2 runs (126 to 152 atoms): 75 to 196 s each on 16 vCPUs (AMD EPYC, Intel Xeon).", "rev-vdW-DF2 force constants of an adsorbate by finite differences in the DFT code, 5 runs (152 atoms): 759 to 2,007 s each on 16 vCPUs (AMD EPYC, Intel Xeon)."]}